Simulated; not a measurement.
{"step": "Rh(C2H5)F* → RhF* + C2H5*", "face": "RhAl(110)", "about": "Part of a network of reactions for the thermal atomic layer deposition of RhAl on itself. The slab was cut from the crystal at rev-vdW-DF2's lattice (a = 2.990 Å), and is 6.4 Å thick, with its lowest 50% of atoms held and Al and Rh outermost. In rev-vdW-DF2 it had the lowest surface energy of 8 endings of 5 low-index faces that aren't polar, each in its smallest cell, at chemical potentials midway between those of the film's equilibria with its two neighbouring solids. In rev-vdW-DF2's tests of this slab with Cl, CO and an adatom, a finer k-mesh than the energies' moved an energy of adsorption by up to 0.04 eV (2.3%), a wider cell (where the site was the same) by 0.009 eV (0.5%), and more held layers by 0.06 eV (3.7%), where the percentages are of those energies' mean size.", "method": "Plane-wave PAW DFT in our DFT code. rev-vdW-DF2 made the structures and vibrations, from starts that learned potentials proposed, and r²SCAN+rVV10, optB88-vdW and RPBE are single points on those structures. optB88-vdW is close kin to rev-vdW-DF2, so their agreement shows little, and RPBE has no dispersion, so it binds large fragments too weakly. A star marks what is adsorbed. Each fragment is alone in its cell on a clean face, where a film that grows is crowded and rough. Energies are electronic, with no zero-point energy unless they say so. The slab is Al32Rh32, with its lowest 32 atoms held, in a cell of 1.01 nm² by 25 Å, with a dipole correction. Its k-mesh is 2×2 shifted for structures and 3×3 for energies, which are extrapolated from a Gaussian smearing of 0.2 eV. Each energy had a search for lower electronic states. rev-vdW-DF2's also tested for a magnet, and the other methods have spin only where it found one. Wavenumbers are with the slab held still, so by the reduced mass the stretch of a bond to one of its atoms is too low, by up to about half where that atom is much the lighter. Reactants and products are each at their lowest found, and apart, from runs that aren't among those timed here. Atoms count as bonded within 1.22 times the sum of their covalent radii plus 0.1 Å, and hollows of different stacking aren't told apart.", "search": "The learned potential PET-MAD began 18 scans and 40 guesses with the bonds half made, and refined the lowest, which it also tried at 24 other places. Another learned potential climbed from 32 copies of the lowest tops. DFT tried 4 of the lowest paths, and a lower one may exist. Moves between sites and conformers are taken to be faster than the step. One calculator jumped between all these structures, which is the likely cause of any warning on its trajectory's energy.", "known_errors": ["Against 15 barriers of small molecules on Ru, Rh, Ir and NiAl, derived from measurements (three are those of functionals that match molecular beams, one of them RPBE), the mean absolute error was 0.41 eV (46% of the mean size) in rev-vdW-DF2, 0.50 (55%) in r²SCAN+rVV10, 0.35 (39%) in optB88-vdW and 0.16 (18%) in RPBE. On average rev-vdW-DF2 put the 7 from the gas 0.56 eV (77%) too low, the 5 splittings on the surface 0.29 eV (31%) too low and the 3 recombinations 0.28 eV (22%) too high. In rev-vdW-DF2, 29 differences between them of over 0.2 eV (0.87 on average) were 58% off, and 86% had the right sign. So rev-vdW-DF2 missed our pass mark (0.2 eV and 25%, with differences under 50% off and 85% right in sign). RPBE met it. Trends between faces are barely tested. No measured case had a halogen, a precursor or a large ligand, or was on Mo or a silicide.", "In all 26 whole reactions that were checked against tabulated enthalpies (of metal halides, carbonyls and RuO₄), all four methods put the way from the gaseous precursor to the film too far uphill, by a mean 1.6 to 1.9 eV a molecule (47% to 57% of the mean size). Their spread doesn't show this error, and how it's shared among the steps is unknown.", "A random 162 steps were searched again on PET-MAD alone, about three times as hard and from another seed. In rev-vdW-DF2 its top was over 0.1 eV lower (about 14% of a typical barrier) in 24, and that much higher in 11. Only 10 of the lower ones were converged saddles that lead to the products, and those were at most 0.5 eV lower.", "As a test of the program alone, VASP made r²SCAN+rVV10 single points on the same structures for 1099 steps of smaller fragments without spin. Its barriers differed from our DFT code's by a mean 0.004 eV (0.6% of their mean size), and by at most 0.03."], "outcome": "The top is a saddle that was converged on DFT's forces, with a negative curvature along its mode. DFT relaxations from its two sides gave the structures before and after it. Those could stop at 0.05 eV/Å, so either may be a shelf and no true minimum.", "top_above_the_reactants_eV": {"rev-vdW-DF2": 0.83, "r²SCAN+rVV10": 0.91, "optB88-vdW": 0.79, "RPBE": 0.85, "range": "0.12 eV, 14% of their mean size (0.12 eV without RPBE)"}, "reaction_energy_eV": {"rev-vdW-DF2": 0.68, "r²SCAN+rVV10": 0.78, "optB88-vdW": 0.71, "RPBE": 0.59, "range": "0.19 eV, 28% of their mean size (0.10 eV without RPBE)", "signs": "agree"}, "rates": {"about": "By transition-state theory, at kT/h over the highest in free energy of the top and the two sides, with no tunnelling, diffusion or count of equivalent paths. Where two fragments meet, a constant is per site, and is to be multiplied by both coverages. The adsorbate's atoms vibrate harmonically on a rigid slab, with imaginary modes and those under 50 cm⁻¹ raised to that, which understates the entropy of what is loosely bound.", "°C": [200, 300, 400], "forward": {"rev-vdW-DF2_zero_point_change_to_the_top_eV": 0.0, "rev-vdW-DF2_prefactor_over_the_top_at_300_°C_per_s": "5.0e+12", "log10_rate_constant_per_s": {"rev-vdW-DF2": [3.9, 5.4, 6.5], "r²SCAN+rVV10": [3.1, 4.8, 6.0], "optB88-vdW": [4.3, 5.8, 6.9], "RPBE": [3.6, 5.2, 6.4], "range": [1.2, 1.0, 0.9], "range_without_RPBE": [1.2, 1.0, 0.9]}}, "backward": {"rev-vdW-DF2_zero_point_change_to_the_top_eV": -0.02, "rev-vdW-DF2_prefactor_over_the_top_at_300_°C_per_s": "9.7e+11", "log10_rate_constant_per_s": {"rev-vdW-DF2": [10.5, 10.7, 10.9], "r²SCAN+rVV10": [10.8, 11.0, 11.2], "optB88-vdW": [11.3, 11.4, 11.5], "RPBE": [9.3, 9.8, 10.1], "range": [2.0, 1.6, 1.4], "range_without_RPBE": [0.8, 0.7, 0.6]}}}, "in_rev-vdW-DF2": {"apart": {"Rh(C2H5)F*": "Rh to 2 Al and 2 Rh; F to 1 Al", "RhF*": "Rh to 2 Al and 2 Rh", "C2H5*": "C to 1 Rh"}, "along_the_path": {"before": {"eV_against_the_top_on_the_structures_mesh": -0.89, "parting_Rh1–C2_Å": 2.03, "bonded": "Rh to 2 Al and 2 Rh; F to 1 Al"}, "top": {"eV_against_the_top_on_the_structures_mesh": 0.0, "parting_Rh1–C2_Å": 3.43, "bonded": "Rh to 2 Al and 1 Rh; C to 1 Rh; F to 1 Al"}, "after": {"eV_against_the_top_on_the_structures_mesh": -0.8, "parting_Rh1–C2_Å": 4.68, "bonded": "Rh to 2 Al and 2 Rh; C to 1 Al and 1 Rh; F to 1 Al"}}, "at_the_top": {"bonds_to_the_slab_Å": {"Rh1–Al(s)": [2.27, 2.55], "Rh1–Rh(s)": [2.53], "C2–Rh(s)": [2.2], "F9–Al(s)": [1.78]}, "own_bonds_Å": {"C2–H3": 1.1, "C2–H4": 1.11, "C2–C5": 1.53, "C5–H6": 1.1, "C5–H7": 1.1, "C5–H8": 1.11, "Rh1–F9": 2.27}, "bader_charge_e": -1.65, "bader_charges_e": {"Rh1": -0.58, "C2": -0.18, "H3": -0.01, "H4": -0.05, "C5": 0.03, "H6": -0.01, "H7": -0.01, "H8": -0.0, "F9": -0.83}, "work_function_eV": {"clean": 5.05, "with_it": 4.88}, "d_band_centre_of_the_bonded_atoms_when_clean_eV": -1.61, "largest_move_of_a_slab_atom_Å": 0.4, "wavenumbers_cm-1": "12i 45 55 84 101 124 174 185 210 259 388 441 582 888 936 989 1146 1200 1344 1395 1420 1436 2836 2893 2909 2955 2984", "structure_Å": "Rh1 0.00 0.00 1.70; C2 -3.27 -0.96 2.10; H3 -2.73 -0.08 2.50; H4 -4.34 -0.69 2.21; C5 -2.98 -2.19 2.96; H6 -3.57 -3.07 2.63; H7 -1.92 -2.48 2.92; H8 -3.24 -1.99 4.02; F9 1.77 1.34 2.18; Al(s) 0.05 -1.32 -0.15; Al(s) 1.77 1.30 0.40; Rh(s) -0.95 1.36 -0.20; Rh(s) -2.55 -1.15 0.03"}}, "notes": ["Past the top further bonds part, to give Rh* + C2H5* + F*, so the path doesn't end at the equation's products, and any backward rate follows only from detailed balance."], "run_times": ["a search for a fragment's poses with the learned potential PET-MAD (73 atoms): 552 s on 16 vCPUs (Intel Xeon).", "a search for a step's saddles with the learned potential PET-MAD (73 atoms): 1,187 s on 16 vCPUs (AMD EPYC).", "rev-vdW-DF2 search for a saddle and its ends in our DFT code, with the learned potential PET-MAD choosing the steps, 2 runs (73 atoms): 566 to 3,175 s each on 16 vCPUs (AMD EPYC, Intel Xeon).", "rev-vdW-DF2 relaxation of a slab in our DFT code (64 atoms): 21 s on 16 vCPUs (AMD EPYC).", "rev-vdW-DF2 single point on a slab in our DFT code, with a search for lower electronic states, 3 runs (64 to 73 atoms): 12 to 236 s each on 16 vCPUs (AMD EPYC).", "r²SCAN+rVV10 single point on a slab in our DFT code, with a search for lower electronic states, 2 runs (64 to 73 atoms): 72 to 249 s each on 16 vCPUs (AMD EPYC).", "optB88-vdW single point on a slab in our DFT code, with a search for lower electronic states, 2 runs (64 to 73 atoms): 21 to 61 s each on 16 vCPUs (AMD EPYC, Intel Xeon).", "RPBE single point on a slab in our DFT code, with a search for lower electronic states, 2 runs (64 to 73 atoms): 18 to 74 s each on 16 vCPUs (AMD EPYC, Intel Xeon).", "searches for saddles and their ends with a learned potential, and not DFT (73 atoms): 25 s on one shared H100.", "rev-vdW-DF2 force constants of an adsorbate by finite differences in our DFT code, 2 runs (73 atoms): 348 to 719 s each on 16 vCPUs (Intel Xeon)."]}